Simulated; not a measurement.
{"subject": "A step of wet etching: the Si–O bond of Si(OSiH₃)(OH)₂–OSiH₃, attacked in water by H₂O₂, keeping its O–O bond, with 3 further water molecules", "context": "The cluster is a free molecule that stands for one site of SiO₂, with no lattice to hold it. The etchant is met in peroxide baths. Clusters and etchants are crossed systematically, so this needn't be a workable etch, and one step's rate isn't a film's etch rate.", "cluster_smiles": "O[Si:1](O)(O[SiH3])[O:2][SiH3]", "etchant_smiles": "[OH:3]O", "numbered_atoms": "1 is the centre, 2 leaves it, and 3 or an atom like it attacks. Protons on N, O, S and halogens are free to move, so the names are of the starting forms.", "total_charge": 0, "method": {"search": "A learned potential (OrbMol-v2), with a correction for the solvent that we fitted to DFT, searched at random for the complexes, intermediates and saddles, with protons passing directly or by way of the other molecules. It kept only paths on which the named etchant breaks the named bond, though a water may bind the centre too, and which leave the cluster's other bonds whole. So an attack by another of the molecules, on another bond or on a capping group may be faster. Most of that search ran on a quicker network that we taught to copy the potential, which then refined the lowest. All structures are closed shells, so no path by way of radicals, or of the solid's own electrons and holes, was searched.", "structures_and_vibrations": "B3LYP-D4 in PySCF, in a C-PCM continuum of water with SMD's radii (but at least 2 Å for metals), then converged the lowest candidates, followed each saddle downhill to both its ends by relaxations in short steps, and gave the vibrations, by differences of its forces. Its basis is def2-SVP on H to F, and def2-TZVP on heavier atoms without the main groups' f functions, with diffuse functions on N, chalcogens and halogens. Every structure, vibration and energy here is from DFT or beyond. ", "energies": "Final energies are single points by PySCF, in the def2-TZVPD basis with density fitting, in SMD's continuum of water at 25 °C, with SMD18's radii for Br and I and at least 2 Å for each metal. Elements past Kr have def2's scalar-relativistic core potentials, and there is no other relativity, no spin–orbit coupling and no counterpoise correction. The second continuum is C-PCM, with 1.2 times the van der Waals radii (1.32 Å for H, and at least 2.4 Å for metals) and no surface tensions. The values in a vacuum are on the same structures. There most ions with two or more negative charges don't bind their last electrons, which only the basis holds in. CCSD(T) is a composite estimate of its basis limit in a vacuum, with ωB97M-V's solvation energy added: Hartree–Fock in quadruple zeta, MP2's correlation extrapolated from triple and quadruple zeta (both by PySCF), and Psi4's DLPNO-CCSD(T) less its local MP2 in triple zeta, with its normal cut-offs, but for a tight one on pairs and looser ones on triples. The bases are jun-cc-pV(n+d)Z for H, B to F and Al to Cl, cc-pwCVnZ for the d block, and aug-cc-pwCVnZ less its highest diffuse shell for the heavier p block, with core potentials from Cu on. The d block's outer cores and the heavier p block's d shells are correlated, and other cores are frozen. On 14 small reactions of ours, the local approximation was 0.014 eV (0.6% of their mean size) from canonical CCSD(T) on average, and at most 0.04 eV (3%), and bound every complex a little too weakly.", "charges_and_bond_orders": "Charges, Wiberg's bond orders (both in intrinsic atomic orbitals) and frontier levels are ωB97M-V's in SMD. Atoms are numbered by their lines in that point's own structure, and angles are in degrees.", "free_energies": "A free energy adds to each method's energy the zero-point and thermal terms of a rigid rotor and harmonic oscillator, with Grimme's free-rotor entropy for soft modes, at 1 mol/L. Each state is the lowest arrangement that was found for it, with no symmetry number or entropy of conformers, so values are for one bond. Changes of conformer and of hydrogen bonds, the moves of protons away from an intermediate's centre or within the reactants' and products' complexes, and a metal's uptake of water are all taken to be fast.", "barriers_and_rates": "The barrier is the largest rise in free energy along the path, from the separate reactants, their complex, or any intermediate that is reached before that rise's top. B3LYP-D4, with estimated thermal terms, judges which minima off the path are so reached. But where such a minimum seemed deep enough to raise the barrier, and its way in lay within about 30 kJ/mol of that top, ωB97M-V at 25 °C settles it for all methods. Every method's barrier is along the path that is lowest by ωB97M-V, which needn't be its own lowest. Rates are Eyring's, with no tunnelling or recrossing. The continuum is that of pure water at 25 °C at every temperature, which is a rough stand-in for a hot or concentrated bath, and its own entropy is counted in the energy. Bringing molecules together costs a gas's entropy here, so a barrier from the separate reactants probably grows too fast with temperature, by roughly 15 kJ/mol in 100 K, and these rates give no reliable activation energy."}, "known_errors": "These calculations missed their check against measurements, in every method. On 31 measured rates of molecules in water, ωB97M-V's barriers are 13 kJ/mol (17%) off on average, which is over a hundredfold in rate. It orders 49 of 53 clearly different pairs of molecules' rates rightly, but its differences are about as far off as the measured ones are large. Against 19 etch rates of Si, Ge and their compounds, each taken as one site's barrier, it's 27 kJ/mol (30%) off, and orders only 16 of 21 clear pairs rightly, so it doesn't predict selectivities. Its 22 activation energies are 30 kJ/mol (51%) too low on average. No molecule tested an oxidation, fluoride's attack on Si, or any bond of Si or Ge but Si–O, and nothing tested HfO₂, ZrO₂, a low-k film or any III–V compound but AlN. For Si–O bonds, ωB97M-V's barriers are 13 kJ/mol (19%) too high on average for four methylsiloxanes with H₃O⁺ and OH⁻, but 30 (30%) too low against six etch rates of silica. In our own tests, three new searches in place of the one, with an earlier and less thorough way of following them up, moved 102 barriers by 4 kJ/mol (6%) on average, 13 of them by over 10, and by at most 26. Converging and vibrating the structures again in a triple-zeta basis on every atom moved 21 smaller cases' barriers by 1.2 kJ/mol (1.4%) on average, and by at most 4. The forces leave out the grid's response. Adding it, on a finer grid, moved 34 structures' free energies by 0.3 kJ/mol on average (0.4% of a typical barrier), and by at most 3.", "separate_reactants": {"about": "The zero of every level is the cluster alone at 1 mol/L, and the etchant together with its waters at 1 mol/L, each in the continuum.", "cluster": {"centre": "Si2", "centre's_charge": 1.96, "centre's_neighbours": [{"atoms": "Si2–O6", "group": "O(Si), which leaves", "length_ang": 1.619, "bond_order": 0.73, "charge": -1.02, "hydrogen_bonds_accepted": 0}, {"atoms": "Si2–O1", "group": "OH", "length_ang": 1.633, "bond_order": 0.76, "charge": -0.91, "hydrogen_bonds_accepted": 0, "angle_from_the_leaving_atom": 105}, {"atoms": "Si2–O3", "group": "OH", "length_ang": 1.636, "bond_order": 0.75, "charge": -0.91, "hydrogen_bonds_accepted": 0, "angle_from_the_leaving_atom": 112}, {"atoms": "Si2–O4", "group": "O(Si)", "length_ang": 1.619, "bond_order": 0.72, "charge": -1.02, "hydrogen_bonds_accepted": 0, "angle_from_the_leaving_atom": 111}], "highest_filled_eV": -11.099, "lowest_empty_eV": 0.637, "imaginary_modes_counted_as_real_per_cm": ["16i"]}, "etchant_with_its_waters": {"molecules": "H₂O₂ + 3 H₂O", "highest_filled_eV": -10.452}}, "mechanism": "associative: the centre takes a new group, and the bond breaks afterwards", "lowest_path_found": [{"point": "the reactants' complex", "molecules": "Si₃H₈O₄ + H₂O₂ + 3 H₂O", "free_energy_at_25_C_kJ_per_mol": {"ωB97M-V": 20.5, "PBE0-D3(BJ)": 16.4, "r²SCAN-D4": 12.8, "LC-ωPBE-D3(BJ)": 23.8, "CCSD(T)": 25.0, "ωB97M-V in C-PCM": 19.2}, "energy_without_thermal_terms_by_ωB97M-V_kJ_per_mol": -44.5, "centre": "Si2", "centre's_charge": 1.94, "centre's_neighbours": [{"atoms": "Si2–O6", "group": "O(Si), which leaves", "length_ang": 1.627, "bond_order": 0.71, "charge": -1.02, "hydrogen_bonds_accepted": 0}, {"atoms": "Si2–O1", "group": "OH", "length_ang": 1.636, "bond_order": 0.75, "charge": -0.91, "hydrogen_bonds_accepted": 1, "angle_from_the_leaving_atom": 108}, {"atoms": "Si2–O3", "group": "OH", "length_ang": 1.628, "bond_order": 0.77, "charge": -0.93, "hydrogen_bonds_accepted": 0, "angle_from_the_leaving_atom": 112}, {"atoms": "Si2–O4", "group": "O(Si)", "length_ang": 1.62, "bond_order": 0.73, "charge": -1.02, "hydrogen_bonds_accepted": 0, "angle_from_the_leaving_atom": 110}]}, {"point": "saddle 1", "what": "Between the two ends of its descents, Si2–O9 forms and H28 moves from O9 to O12.", "unstable_mode_per_cm": "425i", "that_mode_mostly_changes": ["O9–H28", "O12–H28"], "free_energy_at_25_C_kJ_per_mol": {"ωB97M-V": 73.7, "PBE0-D3(BJ)": 72.0, "r²SCAN-D4": 59.6, "LC-ωPBE-D3(BJ)": 74.4, "CCSD(T)": 84.7, "ωB97M-V in C-PCM": 77.0}, "energy_without_thermal_terms_by_ωB97M-V_kJ_per_mol": 4.9, "centre": "Si2", "centre's_charge": 1.86, "centre's_neighbours": [{"atoms": "Si2–O6", "group": "O(Si), which leaves", "length_ang": 1.683, "bond_order": 0.64, "charge": -1.0, "hydrogen_bonds_accepted": 1}, {"atoms": "Si2–O1", "group": "OH", "length_ang": 1.662, "bond_order": 0.73, "charge": -0.9, "hydrogen_bonds_accepted": 0, "angle_from_the_leaving_atom": 118}, {"atoms": "Si2–O3", "group": "OH", "length_ang": 1.673, "bond_order": 0.69, "charge": -0.87, "hydrogen_bonds_accepted": 1, "angle_from_the_leaving_atom": 119}, {"atoms": "Si2–O4", "group": "O(Si)", "length_ang": 1.707, "bond_order": 0.59, "charge": -1.03, "hydrogen_bonds_accepted": 0, "angle_from_the_leaving_atom": 95}, {"atoms": "Si2–O9", "group": "O(O)", "length_ang": 1.948, "bond_order": 0.38, "charge": -0.43, "hydrogen_bonds_accepted": 1, "angle_from_the_leaving_atom": 86}], "other_changing_bonds": [{"atoms": "O9–H28", "length_ang": 1.226, "bond_order": 0.4}, {"atoms": "O12–H28", "length_ang": 1.191, "bond_order": 0.44}]}, {"point": "intermediate 1", "what": "an adduct", "molecules": "Si₃H₉O₆⁻ + H₃O⁺ + 2 H₂O", "free_energy_at_25_C_kJ_per_mol": {"ωB97M-V": 70.5, "PBE0-D3(BJ)": 68.3, "r²SCAN-D4": 57.3, "LC-ωPBE-D3(BJ)": 70.5, "CCSD(T)": 81.4, "ωB97M-V in C-PCM": 75.1}, "energy_without_thermal_terms_by_ωB97M-V_kJ_per_mol": 3.4, "centre": "Si2", "centre's_charge": 1.86, "centre's_neighbours": [{"atoms": "Si2–O6", "group": "O(Si), which leaves", "length_ang": 1.719, "bond_order": 0.58, "charge": -1.03, "hydrogen_bonds_accepted": 0}, {"atoms": "Si2–O1", "group": "OH", "length_ang": 1.668, "bond_order": 0.72, "charge": -0.9, "hydrogen_bonds_accepted": 0, "angle_from_the_leaving_atom": 93}, {"atoms": "Si2–O3", "group": "OH", "length_ang": 1.693, "bond_order": 0.65, "charge": -0.87, "hydrogen_bonds_accepted": 1, "angle_from_the_leaving_atom": 94}, {"atoms": "Si2–O4", "group": "O(Si)", "length_ang": 1.664, "bond_order": 0.66, "charge": -1.02, "hydrogen_bonds_accepted": 0, "angle_from_the_leaving_atom": 95}, {"atoms": "Si2–O9", "group": "O(O)", "length_ang": 1.895, "bond_order": 0.42, "charge": -0.48, "hydrogen_bonds_accepted": 1, "angle_from_the_leaving_atom": 177}], "imaginary_modes_counted_as_real_per_cm": ["20i"]}, {"point": "saddle 2", "what": "Between the two ends of its descents, H24 moves from O10 to O6.", "unstable_mode_per_cm": "401i", "that_mode_mostly_changes": ["O10–H24", "O6–H24"], "free_energy_at_25_C_kJ_per_mol": {"ωB97M-V": 82.2, "PBE0-D3(BJ)": 81.0, "r²SCAN-D4": 69.9, "LC-ωPBE-D3(BJ)": 83.5, "CCSD(T)": 92.3, "ωB97M-V in C-PCM": 84.8}, "energy_without_thermal_terms_by_ωB97M-V_kJ_per_mol": 16.7, "centre": "Si2", "centre's_charge": 1.86, "centre's_neighbours": [{"atoms": "Si2–O6", "group": "OH(Si), which leaves", "length_ang": 1.854, "bond_order": 0.43, "charge": -0.89, "hydrogen_bonds_accepted": 0}, {"atoms": "Si2–O1", "group": "OH", "length_ang": 1.681, "bond_order": 0.68, "charge": -0.88, "hydrogen_bonds_accepted": 1, "angle_from_the_leaving_atom": 88}, {"atoms": "Si2–O3", "group": "OH", "length_ang": 1.658, "bond_order": 0.73, "charge": -0.91, "hydrogen_bonds_accepted": 0, "angle_from_the_leaving_atom": 92}, {"atoms": "Si2–O4", "group": "O(Si)", "length_ang": 1.662, "bond_order": 0.65, "charge": -1.01, "hydrogen_bonds_accepted": 0, "angle_from_the_leaving_atom": 86}, {"atoms": "Si2–O9", "group": "O(O)", "length_ang": 1.778, "bond_order": 0.54, "charge": -0.57, "hydrogen_bonds_accepted": 0, "angle_from_the_leaving_atom": 174}], "other_changing_bonds": [{"atoms": "O6–H24", "length_ang": 1.164, "bond_order": 0.46}, {"atoms": "O10–H24", "length_ang": 1.254, "bond_order": 0.38}]}, {"point": "intermediate 2", "what": "an adduct", "molecules": "Si₃H₁₀O₆ + 3 H₂O", "free_energy_at_25_C_kJ_per_mol": {"ωB97M-V": 78.7, "PBE0-D3(BJ)": 82.2, "r²SCAN-D4": 72.1, "LC-ωPBE-D3(BJ)": 82.7, "CCSD(T)": 86.5, "ωB97M-V in C-PCM": 78.0}, "energy_without_thermal_terms_by_ωB97M-V_kJ_per_mol": 9.9, "note": "It's the same molecule as intermediate 3, but for its conformer and any protons away from the centre, with a like group named as the one that leaves. So no saddle need be crossed between them.", "centre": "Si2", "centre's_charge": 1.87, "centre's_neighbours": [{"atoms": "Si2–O6", "group": "OH(Si), which leaves", "length_ang": 1.91, "bond_order": 0.38, "charge": -0.84, "hydrogen_bonds_accepted": 0}, {"atoms": "Si2–O1", "group": "OH", "length_ang": 1.666, "bond_order": 0.7, "charge": -0.89, "hydrogen_bonds_accepted": 1, "angle_from_the_leaving_atom": 88}, {"atoms": "Si2–O3", "group": "OH", "length_ang": 1.662, "bond_order": 0.73, "charge": -0.91, "hydrogen_bonds_accepted": 0, "angle_from_the_leaving_atom": 86}, {"atoms": "Si2–O4", "group": "O(Si)", "length_ang": 1.659, "bond_order": 0.65, "charge": -1.01, "hydrogen_bonds_accepted": 0, "angle_from_the_leaving_atom": 84}, {"atoms": "Si2–O9", "group": "O(O)", "length_ang": 1.765, "bond_order": 0.56, "charge": -0.57, "hydrogen_bonds_accepted": 0, "angle_from_the_leaving_atom": 172}]}, {"point": "saddle 3", "what": "Between the two ends of its descents, Si2–O6 breaks.", "unstable_mode_per_cm": "113i", "that_mode_mostly_changes": ["Si2–O6"], "free_energy_at_25_C_kJ_per_mol": {"ωB97M-V": 81.8, "PBE0-D3(BJ)": 86.3, "r²SCAN-D4": 77.5, "LC-ωPBE-D3(BJ)": 87.7, "CCSD(T)": 90.6, "ωB97M-V in C-PCM": 81.8}, "energy_without_thermal_terms_by_ωB97M-V_kJ_per_mol": 14.9, "centre": "Si2", "centre's_charge": 1.89, "centre's_neighbours": [{"atoms": "Si2–O6", "group": "OH(Si), which leaves", "length_ang": 2.218, "bond_order": 0.23, "charge": -0.86, "hydrogen_bonds_accepted": 0}, {"atoms": "Si2–O1", "group": "OH", "length_ang": 1.649, "bond_order": 0.73, "charge": -0.89, "hydrogen_bonds_accepted": 1, "angle_from_the_leaving_atom": 83}, {"atoms": "Si2–O3", "group": "OH", "length_ang": 1.642, "bond_order": 0.76, "charge": -0.9, "hydrogen_bonds_accepted": 0, "angle_from_the_leaving_atom": 84}, {"atoms": "Si2–O4", "group": "O(Si)", "length_ang": 1.637, "bond_order": 0.68, "charge": -1.01, "hydrogen_bonds_accepted": 0, "angle_from_the_leaving_atom": 80}, {"atoms": "Si2–O9", "group": "O(O)", "length_ang": 1.72, "bond_order": 0.6, "charge": -0.57, "hydrogen_bonds_accepted": 0, "angle_from_the_leaving_atom": 174}]}, {"point": "the products' complex", "molecules": "Si₂H₆O₅ + SiH₄O + 3 H₂O", "free_energy_at_25_C_kJ_per_mol": {"ωB97M-V": 50.3, "PBE0-D3(BJ)": 46.8, "r²SCAN-D4": 42.0, "LC-ωPBE-D3(BJ)": 53.3, "CCSD(T)": 58.2, "ωB97M-V in C-PCM": 48.9}, "energy_without_thermal_terms_by_ωB97M-V_kJ_per_mol": -15.3, "centre": "Si2", "centre's_charge": 1.95, "centre's_neighbours": [{"atoms": "Si2–O6", "group": "OH(Si), which leaves", "length_ang": 3.446, "bond_order": 0, "charge": -0.9, "hydrogen_bonds_accepted": 1}, {"atoms": "Si2–O1", "group": "OH", "length_ang": 1.62, "bond_order": 0.78, "charge": -0.93, "hydrogen_bonds_accepted": 0}, {"atoms": "Si2–O3", "group": "OH", "length_ang": 1.627, "bond_order": 0.77, "charge": -0.91, "hydrogen_bonds_accepted": 0}, {"atoms": "Si2–O4", "group": "O(Si)", "length_ang": 1.609, "bond_order": 0.74, "charge": -1.01, "hydrogen_bonds_accepted": 0}, {"atoms": "Si2–O8", "group": "O(O)", "length_ang": 1.677, "bond_order": 0.64, "charge": -0.55, "hydrogen_bonds_accepted": 1}]}], "barrier": {"at_25_C_kJ_per_mol": {"ωB97M-V": 82.2, "PBE0-D3(BJ)": 86.3, "r²SCAN-D4": 77.5, "LC-ωPBE-D3(BJ)": 87.7, "CCSD(T)": 92.3, "ωB97M-V in C-PCM": 84.8}, "range_over_the_methods_kJ_per_mol": 14.8, "that_range_as_percent_of_ωB97M-V's_barrier": 18, "by_ωB97M-V_it_runs": "from the separate reactants to saddle 2", "its_parts_by_ωB97M-V_kJ_per_mol": {"energy_in_a_vacuum": -13.3, "the_continuum": 30.1, "zero_point_energy": 3.6, "thermal_enthalpy": -5.3, "minus_T_times_entropy": 67.2}, "the_same_rise_by_the_structures'_B3LYP-D4_kJ_per_mol": 86.2}, "rates": [{"celsius": 25, "barrier_by_ωB97M-V_kJ_per_mol": 82.2, "log10_of_the_rate_per_second_with_1_mol_per_L_of_etchant": {"ωB97M-V": -1.6, "PBE0-D3(BJ)": -2.3, "r²SCAN-D4": -0.8, "LC-ωPBE-D3(BJ)": -2.6, "CCSD(T)": -3.4, "ωB97M-V in C-PCM": -2.1}, "log10_of_the_dilute_rate_constant_from_the_separate_reactants_by_ωB97M-V_L_per_mol_s": -1.6}, {"celsius": 80, "barrier_by_ωB97M-V_kJ_per_mol": 94.4, "log10_of_the_rate_per_second_with_1_mol_per_L_of_etchant": {"ωB97M-V": -1.1, "PBE0-D3(BJ)": -1.6, "r²SCAN-D4": -0.3, "LC-ωPBE-D3(BJ)": -1.8, "CCSD(T)": -2.6, "ωB97M-V in C-PCM": -1.5}}], "another_path": {"mechanism": "associative: the centre takes a new group, and the bond breaks afterwards", "points": ["the reactants' complex", "saddle 1", "intermediate 1", {"point": "saddle 4", "what": "Between the two ends of its descents, H22 moves from O12 to O4.", "unstable_mode_per_cm": "251i", "that_mode_mostly_changes": ["O12–H22", "O4–H22"], "free_energy_at_25_C_kJ_per_mol": {"ωB97M-V": 85.3, "PBE0-D3(BJ)": 84.0, "r²SCAN-D4": 72.6, "LC-ωPBE-D3(BJ)": 86.5, "CCSD(T)": 94.8, "ωB97M-V in C-PCM": 84.7}, "energy_without_thermal_terms_by_ωB97M-V_kJ_per_mol": 15.3, "centre": "Si2", "centre's_charge": 1.88, "centre's_neighbours": [{"atoms": "Si2–O6", "group": "O(Si), which leaves", "length_ang": 1.656, "bond_order": 0.66, "charge": -1.01, "hydrogen_bonds_accepted": 0}, {"atoms": "Si2–O1", "group": "OH", "length_ang": 1.677, "bond_order": 0.69, "charge": -0.87, "hydrogen_bonds_accepted": 1, "angle_from_the_leaving_atom": 121}, {"atoms": "Si2–O3", "group": "OH", "length_ang": 1.676, "bond_order": 0.69, "charge": -0.87, "hydrogen_bonds_accepted": 1, "angle_from_the_leaving_atom": 117}, {"atoms": "Si2–O4", "group": "OH(Si)", "length_ang": 1.848, "bond_order": 0.43, "charge": -0.88, "hydrogen_bonds_accepted": 0, "angle_from_the_leaving_atom": 86}, {"atoms": "Si2–O9", "group": "O(O)", "length_ang": 1.778, "bond_order": 0.54, "charge": -0.58, "hydrogen_bonds_accepted": 0, "angle_from_the_leaving_atom": 96}], "other_changing_bonds": [{"atoms": "O4–H22", "length_ang": 1.138, "bond_order": 0.48}, {"atoms": "O12–H22", "length_ang": 1.293, "bond_order": 0.35}]}, {"point": "intermediate 3", "what": "an adduct", "molecules": "Si₃H₁₀O₆ + 3 H₂O", "free_energy_at_25_C_kJ_per_mol": {"ωB97M-V": 80.8, "PBE0-D3(BJ)": 84.5, "r²SCAN-D4": 74.5, "LC-ωPBE-D3(BJ)": 85.0, "CCSD(T)": 88.4, "ωB97M-V in C-PCM": 80.0}, "energy_without_thermal_terms_by_ωB97M-V_kJ_per_mol": 11.0, "note": "It's the same molecule as intermediate 2, but for its conformer and any protons away from the centre, with a like group named as the one that leaves. So no saddle need be crossed between them.", "centre": "Si2", "centre's_charge": 1.87, "centre's_neighbours": [{"atoms": "Si2–O6", "group": "O(Si), which leaves", "length_ang": 1.659, "bond_order": 0.65, "charge": -1.01, "hydrogen_bonds_accepted": 0}, {"atoms": "Si2–O1", "group": "OH", "length_ang": 1.661, "bond_order": 0.73, "charge": -0.91, "hydrogen_bonds_accepted": 0, "angle_from_the_leaving_atom": 123}, {"atoms": "Si2–O3", "group": "OH", "length_ang": 1.666, "bond_order": 0.7, "charge": -0.89, "hydrogen_bonds_accepted": 1, "angle_from_the_leaving_atom": 118}, {"atoms": "Si2–O4", "group": "OH(Si)", "length_ang": 1.913, "bond_order": 0.37, "charge": -0.84, "hydrogen_bonds_accepted": 0, "angle_from_the_leaving_atom": 84}, {"atoms": "Si2–O9", "group": "O(O)", "length_ang": 1.765, "bond_order": 0.56, "charge": -0.57, "hydrogen_bonds_accepted": 0, "angle_from_the_leaving_atom": 89}]}, "intermediate 2", "saddle 3", "the products' complex"], "barrier_at_25_C_kJ_per_mol": {"ωB97M-V": 85.3, "PBE0-D3(BJ)": 86.3, "r²SCAN-D4": 77.5, "LC-ωPBE-D3(BJ)": 87.7, "CCSD(T)": 94.8, "ωB97M-V in C-PCM": 84.7}}, "net_reaction": {"about": "That bond's reaction with the neutral reagent, between separate molecules in the continuum with no explicit water, each at 1 mol/L but for water, which is pure. Against eight measured equilibria, ωB97M-V's net reactions are 28 kJ/mol (109%) too favourable for the four in which HF replaces a borate's OH, and 6 (47%) off on average for the rest.", "smiles": "OO + O[Si](O)(O[SiH3])O[SiH3] >> OO[Si](O)(O)O[SiH3] + O[SiH3]", "free_energy_at_25_C_kJ_per_mol": {"ωB97M-V": 30.9, "PBE0-D3(BJ)": 33.4, "r²SCAN-D4": 28.0, "LC-ωPBE-D3(BJ)": 36.0, "CCSD(T)": 32.2, "ωB97M-V in C-PCM": 30.8}, "energy_without_thermal_terms_by_ωB97M-V_kJ_per_mol": 31.0}, "other_saddles_or_held_points": {"about": "These are the structures' own B3LYP-D4 energies, with no thermal terms, above the reactants' complex. None is on the paths above.", "list": [{"between": ["intermediate 3", "an adduct"], "is_a_saddle": true, "energy_kJ_per_mol": 89.0, "changing_bonds_ang": ["O–H 1.57", "O–H 1.57", "O–H 1.02", "O–H 1.21", "O–H 1.21", "O–H 1.02"]}]}, "starts_in_the_search": 10532, "series": ["Si–OSiH₃, with OH or OSiH₃ on the centre, in which what changes is the number of OSiH₃ groups on the centre", "Si(OSiH₃)–OSiH₃, with OH or F on the centre, in which what changes is the number of F groups on the centre", "Si(OSiH₃)(OH)₂–OSiH₃ with each etchant"], "structures_ang": {"the separate cluster": ["O -2.441 0.734 0.450", "Si -0.810 0.674 0.385", "O -0.113 2.071 0.872", "O -0.294 0.429 -1.129", "Si 0.935 0.482 -2.228", "O -0.396 -0.566 1.340", "Si 0.429 -1.984 1.510", "H -2.897 1.464 0.005", "H -0.295 2.407 1.763", "H 0.892 1.777 -2.947", "H 2.237 0.339 -1.533", "H 0.745 -0.633 -3.183", "H 1.373 -1.848 2.644", "H 1.174 -2.278 0.263", "H -0.540 -3.069 1.789"], "the reactants' complex": ["O -1.437 -0.053 0.539", "Si -0.723 0.941 -0.547", "O -0.327 0.156 -1.918", "O -1.776 2.094 -0.979", "Si -2.286 3.652 -0.825", "O 0.580 1.607 0.164", "Si 2.132 2.142 0.036", "O -0.201 -2.544 2.571", "O 0.188 -1.167 2.394", "O 0.824 -2.228 -1.334", "O 2.307 -1.388 0.828", "O -1.414 -2.810 0.128", "H -0.874 -0.393 1.284", "H 0.136 -0.714 -1.817", "H -2.816 4.095 -2.135", "H -1.151 4.516 -0.421", "H -3.356 3.724 0.198", "H 2.804 1.944 1.340", "H 2.122 3.586 -0.301", "H 2.847 1.395 -1.025", "H 2.924 -2.083 1.104", "H -0.684 -2.746 1.727", "H 0.038 -2.648 -0.909", "H 1.138 -2.849 -2.008", "H 1.040 -1.240 1.863", "H 1.878 -1.734 0.008", "H -2.179 -3.374 -0.062", "H -1.734 -1.883 0.098"], "saddle 1": ["O -0.666 -2.289 -0.587", "Si -0.313 -0.817 0.097", "O -1.505 0.178 0.718", "O 0.137 -1.489 1.601", "Si 0.048 -2.939 2.352", "O 1.204 -0.156 -0.211", "Si 2.657 -0.565 0.493", "O 0.037 -0.291 -2.653", "O -0.860 0.021 -1.574", "O -2.794 2.565 0.244", "O 1.316 2.655 -0.749", "O -1.109 2.415 -1.781", "H -0.992 -2.273 -1.498", "H -1.621 0.050 1.672", "H 0.574 -2.771 3.730", "H -1.354 -3.424 2.435", "H 0.863 -3.970 1.660", "H 2.749 -0.047 1.876", "H 2.861 -2.031 0.480", "H 3.697 0.085 -0.339", "H 0.911 -0.109 -2.247", "H -0.218 2.711 -1.434", "H -2.445 1.668 0.460", "H -3.723 2.431 0.004", "H 2.022 2.819 -1.394", "H 1.324 1.685 -0.602", "H -1.784 2.655 -1.080", "H -1.016 1.233 -1.674"], "intermediate 1": ["O -2.461 0.965 0.744", "Si -0.914 0.736 0.164", "O -0.452 1.416 -1.315", "O 0.081 -0.425 0.822", "Si 1.407 -0.337 1.790", "O -0.270 2.033 1.089", "Si -0.772 3.021 2.285", "O -2.404 -0.321 -1.952", "O -1.526 -0.725 -0.877", "O 0.209 -2.073 -2.000", "O 1.354 -3.760 -0.361", "O 1.602 0.039 -2.559", "H -3.122 0.345 0.405", "H 0.933 0.627 -2.131", "H 1.919 -1.725 1.929", "H 1.076 0.182 3.139", "H 2.469 0.503 1.184", "H 0.394 3.818 2.745", "H -1.306 2.265 3.449", "H -1.825 3.962 1.822", "H 1.553 -3.362 0.503", "H -1.900 0.416 -2.356", "H 0.766 -4.506 -0.160", "H 0.653 -2.708 -1.351", "H -0.560 -1.526 -1.478", "H -0.190 2.346 -1.243", "H 0.877 -1.351 -2.254", "H 2.410 0.147 -2.034"], "saddle 2": ["O 1.670 -0.838 0.111", "Si 0.227 -0.587 -0.714", "O -0.036 0.916 -1.363", "O -0.909 -1.799 -0.769", "Si -1.459 -3.006 -1.743", "O -0.544 -0.110 0.904", "Si -1.828 -0.921 1.616", "O 1.895 -0.336 -2.808", "O 0.842 -1.182 -2.273", "O 0.333 1.845 2.024", "O 2.855 1.136 1.615", "O -0.580 3.347 -0.015", "H 2.374 -1.172 -0.466", "H -0.295 1.678 -0.807", "H -1.935 -2.469 -3.040", "H -0.406 -4.022 -1.981", "H -2.595 -3.641 -1.034", "H -3.049 -0.854 0.786", "H -2.066 -0.179 2.878", "H -1.480 -2.320 1.941", "H 1.464 0.543 -2.814", "H 1.325 1.725 1.959", "H 3.294 0.752 2.389", "H -0.121 0.817 1.467", "H 0.085 2.560 1.384", "H 2.514 0.366 1.097", "H -1.492 3.670 0.071", "H -0.085 4.081 -0.414"], "intermediate 2": ["O 1.054 -0.344 0.192", "Si -0.365 0.100 -0.559", "O -0.484 1.677 -1.069", "O -1.670 -0.916 -0.434", "Si -2.457 -2.098 -1.268", "O -0.972 0.750 1.132", "Si -2.221 0.058 2.036", "O 1.048 0.095 -2.842", "O -0.018 -0.601 -2.142", "O 0.282 2.717 2.124", "O 2.593 1.480 1.536", "O 2.897 -1.473 -1.556", "H 1.699 -0.820 -0.375", "H -0.144 1.805 -1.967", "H -3.587 -2.537 -0.416", "H -2.986 -1.579 -2.552", "H -1.562 -3.251 -1.526", "H -3.519 0.208 1.351", "H -2.228 0.849 3.289", "H -1.922 -1.354 2.341", "H 1.839 -0.426 -2.565", "H 2.082 0.769 1.076", "H 1.213 2.398 1.968", "H -0.488 1.580 1.523", "H 0.184 3.519 1.587", "H 3.002 1.047 2.301", "H 3.829 -1.228 -1.442", "H 2.901 -2.425 -1.744"], "saddle 3": ["O 1.084 -0.223 0.064", "Si -0.317 0.025 -0.770", "O -0.646 1.564 -1.237", "O -1.553 -1.018 -0.520", "Si -2.315 -2.319 -1.189", "O -1.031 0.734 1.207", "Si -2.263 -0.021 2.042", "O 1.193 0.048 -2.940", "O 0.078 -0.634 -2.309", "O 0.295 2.716 2.268", "O 2.553 1.918 1.005", "O 2.948 -1.497 -1.499", "H 1.772 -0.741 -0.419", "H -0.964 2.165 -0.549", "H -3.373 -2.734 -0.240", "H -2.927 -1.947 -2.487", "H -1.358 -3.432 -1.388", "H -3.533 0.065 1.289", "H -2.405 0.708 3.327", "H -1.926 -1.434 2.321", "H 1.953 -0.500 -2.630", "H 2.067 1.150 0.620", "H 1.189 2.534 1.877", "H -0.531 1.487 1.662", "H 0.410 2.638 3.228", "H 2.788 2.474 0.247", "H 3.883 -1.265 -1.382", "H 2.929 -2.462 -1.596"], "the products' complex": ["O -0.856 2.033 -1.000", "Si -0.984 1.608 0.558", "O -1.836 2.706 1.404", "O 0.446 1.445 1.276", "Si 1.380 1.157 2.605", "O 0.985 0.317 -1.958", "Si 2.514 0.424 -1.320", "O -1.771 0.128 0.503", "O -1.683 -0.579 1.766", "O 0.129 -2.329 0.945", "O -2.802 -1.406 -1.557", "O -0.197 -2.056 -1.784", "H -0.221 1.466 -1.512", "H -2.758 2.886 1.168", "H 2.658 1.880 2.423", "H 0.684 1.648 3.818", "H 1.637 -0.296 2.724", "H 2.624 -0.367 -0.070", "H 3.520 -0.078 -2.290", "H 2.760 1.857 -1.048", "H -2.568 -0.797 -0.822", "H -0.997 -1.278 1.528", "H 1.016 -2.003 1.165", "H 0.080 -2.290 -0.040", "H -3.146 -0.833 -2.260", "H -1.178 -1.902 -1.836", "H 0.552 -0.585 -1.966", "H 0.010 -2.757 -2.421"], "saddle 4": ["O 1.594 0.227 -0.893", "Si 0.269 0.737 0.000", "O -1.262 0.775 -0.681", "O -0.031 -1.035 0.428", "Si -0.031 -1.642 1.997", "O 0.384 1.004 1.630", "Si 0.614 2.141 2.792", "O -0.249 3.349 0.101", "O 0.681 2.398 -0.485", "O -2.555 -1.125 -2.187", "O 1.715 -1.873 -2.687", "O -0.488 -2.612 -1.365", "H 2.094 0.948 -1.306", "H -1.483 1.623 -1.092", "H -1.120 -1.059 2.807", "H 1.282 -1.459 2.647", "H -0.286 -3.091 1.814", "H -0.658 2.824 3.122", "H 1.098 1.425 3.997", "H 1.635 3.138 2.389", "H 0.325 4.123 0.232", "H -0.239 -1.780 -0.407", "H -3.405 -1.359 -1.783", "H -2.181 -0.411 -1.615", "H 1.733 -1.085 -2.093", "H 1.595 -1.515 -3.580", "H 0.268 -2.457 -1.995", "H -1.296 -2.209 -1.786"], "intermediate 3": ["O -1.460 -0.222 -1.447", "Si -0.020 0.120 -0.692", "O 0.409 -0.863 0.582", "O -1.073 1.133 0.543", "Si -0.727 2.715 1.028", "O 0.795 1.551 -0.890", "Si 2.004 2.219 -1.787", "O 0.616 -1.947 -2.284", "O 1.030 -0.606 -1.911", "O 2.072 -2.955 -0.190", "O -3.077 -0.077 1.535", "O -1.522 -2.226 1.981", "H -1.358 -0.858 -2.172", "H 1.064 -1.564 0.369", "H 0.614 2.791 1.637", "H -0.876 3.661 -0.095", "H -1.759 2.999 2.053", "H 3.289 1.518 -1.552", "H 1.674 2.185 -3.232", "H 2.129 3.628 -1.346", "H 1.149 -2.498 -1.661", "H -1.905 0.670 0.950", "H 1.911 -3.823 0.214", "H 3.038 -2.860 -0.224", "H -3.386 0.340 2.354", "H -2.627 -0.921 1.814", "H -0.775 -1.763 1.526", "H -1.228 -2.346 2.896"]}, "run_times": ["search by a learned potential (OrbMol-v2) plus a model of solvation (28 atoms): 775 s on 32 vCPUs (AMD EPYC).", "convergence of saddles, with the descents to their ends, by B3LYP-D4 in C-PCM water, in PySCF, 7 runs (28 atoms): 377 to 1,209 s each on 8 vCPUs (AMD EPYC, Intel Xeon).", "relaxation of the lowest candidates by B3LYP-D4 in C-PCM water, in PySCF, 6 runs (28 atoms): 43 to 616 s each on 8 vCPUs (AMD EPYC).", "vibrations by B3LYP-D4 in C-PCM water, in PySCF, 9 runs (28 atoms): 442 to 750 s each on 32 vCPUs (AMD EPYC).", "def2-TZVPD single points in PySCF, in four functionals in SMD water, and in ωB97M-V also in C-PCM and a vacuum, 11 runs (28 atoms): 529 to 726 s each on 8 vCPUs (AMD EPYC).", "search by a learned potential (OrbMol-v2) plus a model of solvation, 4 runs (13 to 15 atoms): 117 to 167 s each on 16 vCPUs (AMD EPYC).", "relaxation of the lowest candidates by B3LYP-D4 in C-PCM water, in PySCF, 5 runs (4 to 15 atoms): 17 to 315 s each on 4 vCPUs (AMD EPYC, Intel Xeon).", "vibrations by B3LYP-D4 in C-PCM water, in PySCF, 2 runs (13 to 15 atoms): 126 to 145 s each on 16 vCPUs (AMD EPYC).", "vibrations by B3LYP-D4 in C-PCM water, in PySCF, 3 runs (4 to 13 atoms): 13 to 184 s each on 4 vCPUs (AMD EPYC, Intel Xeon).", "search by a learned potential (OrbMol-v2) plus a model of solvation, 2 runs (4 to 6 atoms): 18 to 60 s each on 4 vCPUs (AMD EPYC).", "def2-TZVPD single points in PySCF, in four functionals in SMD water, and in ωB97M-V also in C-PCM and a vacuum, 5 runs (4 to 15 atoms): 22 to 253 s each on 4 vCPUs (AMD EPYC, Intel Xeon)."]}